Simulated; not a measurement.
{"formula": "K3La2AcS6", "space_group": "C2/m", "property": "band gap", "method": {"name": "HSE06, without phonons or spin–orbit coupling, but for the values that name the coupling", "program": "dft", "known_error": "In our tests on 150 semiconductors to which it gave 1 to 4 eV, HSE06 missed the measured gap by 0.3 eV on average, and was up to about 1 eV too narrow in ionic ones."}, "notes": ["The change that spin–orbit coupling makes to the gap is from HSE06 made self-consistent with it.", "In our tests on 16 gaps under 4 eV, HSE06 with the coupling was 0.2 eV narrower than measured on average, and it can be 1 eV narrower in an ionic crystal.", "Coordinates of k are in the reciprocal axes of the conventional cell."], "values": {"band_gap_eV": 3.58, "gap_type": "indirect", "valence_top_at": "Γ", "conduction_bottom_at": "zone-boundary point k = (0, 1, 0)", "least_direct_gap_eV": 3.7, "least_direct_gap_at": "zone-boundary point k = (0.5, 0.5, −0.5)", "band_gap_with_spin_orbit_eV": 3.51, "least_direct_gap_with_spin_orbit_eV": 3.66}, "structure": {"cell": {"a": 7.482, "b": 12.961, "c": 7.681, "beta": 108.96}, "sites": [["K", "2a", 0, 0, 0], ["K", "4g", 0, 0.3335, 0], ["La", "4h", 0, 0.1667, 0.5], ["Ac", "2d", 0, 0.5, 0.5], ["S", "4i", 0.2309, 0, 0.7144], ["S", "8j", 0.2416, 0.3297, 0.7137]], "relaxed_in": "r²SCAN+rVV10", "starting_structure": "a calculated one from the Alexandria database"}, "ground_state": {"method": "r²SCAN+rVV10", "program": "dft", "energy_above_hull_meV_per_atom": 2, "band_gap_eV": 3.02, "band_gap_with_spin_orbit_eV": 2.97, "magnetic_order": "none"}, "run_times": {"this_property": ["HSE06 single point with band energies, 2 runs (12 atoms): 20 s (18 k-points, bands at 2 k-points) and 21 s (3×3×3 k-mesh, bands at 5 k-points) on 16 vCPUs (AMD EPYC).", "HSE06+SOC single point with band energies (12 atoms, 18 k-points, bands at 2 k-points): 8.3 min on 32 vCPUs (AMD EPYC).", "Together these used 4.6 vCPU-hours."]}}